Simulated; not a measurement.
{"formula": "Ag2TeCl6", "space_group": "R-3", "property": "effective masses", "method": {"name": "r²SCAN+rVV10 without spin–orbit coupling or phonons, as the bare bands' conductivity masses, averaged over each edge's carriers at 300 K", "program": "The DFT code and BoltzTraP2 26.3.1", "known_error": "In our tests against HSE06 with spin–orbit coupling, r²SCAN's mean masses were 8% off for the electrons of 12 semiconductors and 13% off for the holes of nine, which were mostly too light."}, "notes": ["A carrier's mass is the harmonic mean over directions.", "The distance to the next band is the least at one k-point, among the states within 0.1 eV of the edge.", "Spin–orbit coupling on its heavy atoms can change the masses markedly.", "Coordinates of k are in the reciprocal axes of the conventional cell.", "The remaining notes are on the crystal's structure and ground state.", "r²SCAN+rVV10 puts Cu's and Ag's filled d levels too high, so such a compound's gap is typically 1 to 2 eV too narrow, and can close.", "With spin–orbit coupling a gap in r²SCAN+rVV10 is usually too narrow, so it needn't be nearer the real one than the gap without."], "caution": "Some of these results are doubtful; see the notes after them.", "values": {"electron_mass_mₑ": 2.1, "electron_masses_by_direction_mₑ": {"in the ab plane": 1.6, "along c": 6.6}, "electron_density_of_states_mass_mₑ": 3.7, "effective_density_of_conduction_states_at_300_K_per_cm3": 1.8e+20, "conduction_bottom_at": "near k = (0, 0, 0.67)", "distance_to_the_next_conduction_band_eV": 0.15, "hole_mass_mₑ": 2.7, "hole_masses_by_direction_mₑ": {"in the ab plane": 2.4, "along c": 3.8}, "hole_density_of_states_mass_mₑ": 9.1, "effective_density_of_valence_states_at_300_K_per_cm3": 6.9e+20, "valence_top_at": "near k = (0.16, 0.23, 0.51)", "distance_to_the_next_valence_band_eV": 0.03}, "structure": {"cell": {"a": 6.751, "c": 17.064}, "sites": [["Ag", "6c", 0, 0, 0.3057], ["Te", "3a", 0, 0, 0], ["Cl", "18f", 0.0292, 0.3275, 0.0847]], "relaxed_in": "r²SCAN+rVV10", "starting_structure": "a calculated one, made by putting other elements into a structure from the Materials Project or the Crystallography Open Database and relaxing it with the learned potential PET-OMat"}, "ground_state": {"method": "r²SCAN+rVV10", "program": "dft", "energy_above_hull_meV_per_atom": 21, "magnetic_order": "none"}, "notes_on_the_results": {"notes": ["HSE06 puts the valence top at zone-boundary point k = (0, 0.5, 1), so the holes' masses may differ from these.", "With spin–orbit coupling the conduction bottom is at Γ, so the electrons' masses may differ from these.", "The remaining notes are on the crystal's structure and ground state.", "The crystal's relaxation moved far from the starting structure."]}, "run_times": {"this_property": ["r²SCAN+rVV10 single point with band energies, 2 runs (9 atoms, 50 k-points): 9 s (bands at 2 k-points) and 11 s (bands at 40 k-points) on 4 vCPUs (Intel Xeon).", "r²SCAN+rVV10 single point with band energies, 4 runs (9 atoms, 50 k-points): from 14 s to 23 s (both of those: bands at 320 k-points) on 16 vCPUs (Intel Xeon), summing to 72 s.", "BoltzTraP2, band interpolation and Boltzmann transport (9 atoms, 8 bands, 547 irreducible k-points): 9 s on 4 vCPUs (Intel Xeon).", "Together these used 21 vCPU-minutes."]}}